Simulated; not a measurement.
{"material": "amorphous SiO₂/largely crystalline HfO₂ with an oxide layer of 50% Yb and 50% Zr, at 3.6×10¹⁴ cations/cm²", "family": "thinner and thicker dipole layers between amorphous silica and largely crystalline hafnia", "design": {"dopant": "Zr", "codopant": "Yb", "share": 50, "cations": 4}, "added_cations_1e14_per_cm2": {"Yb": 1.81, "Zr": 1.81}, "method": "Learned potentials made this structure. NEP89 quenched the two films, and PET-MAD relaxed them, and then, with every mass set to 25 u, melted the middle of the stack at 5000 K, held it at 3200 K for 4.5 ps, cooled it to 1400 K in 9 ps and then to 100 K, and relaxed it. r²SCAN in VASP at 420 eV (PAW, Γ point, dipole correction) then relaxed it for up to 12 steps, towards 0.12 eV/Å. Atoms tagged 0 stayed where the potentials put them, and those tagged 2 moved as one body. A threshold shift is the vacuum step of a blank, which is the same stack with a layer of HfO₂, less this stack's. The learned potential is poor for open 4f shells, so it melted Lu in place of Yb, and only the DFT relaxation tells the two apart. There Yb is trivalent, with its 4f electrons held in the core, so their levels are left out of the gap. Our DFT code has no PAW file of Eu, Gd or Yb with 4f in the core, so VASP calculated these cells. The undoped ones are our DFT code's. The blank's layer has as many cations as this one. What HSE06 adds to the blank is taken from a blank with eight. No cell was tested for whether bonds still join the silica to the hafnia.", "check_against_measurements": "At this dose the method failed its check. With La, Al and Y, mean shifts from the blank were 0.165 V off, where predicting no shift gives 0.166, though the three came out in the measured order. From the stack with no layer, which wasn't the check's zero, they were 0.05 V off. The measured values were interpolated or scaled from other doses, and the other elements and quantities are unchecked at this one. No measured shift was compared for Yb. No measured shift was compared for Zr.", "limits": "There is no silicon channel, gate metal or fixed charge, and the layer was put at the interface by hand. The potentials have no explicit long-range electrostatics. PET-MAD's energies favour large dipoles more than r²SCAN's do, so it probably exaggerates differences between layers. The slab's free faces can set its gap. The melt's height is fixed by an assumed volume for each oxide, which the added thickness mostly repeats.", "note": "This is one small glass. Its step scatters from glass to glass by 0.6 to 1.2 V, depending on the layer, so only the mean of many is a prediction. A state's shares are of its weight inside VASP's PAW spheres, and another division would give other shares.", "zero_of_the_shifts": "The blank only adds HfO₂ to HfO₂, which should shift nothing, yet its vacuum step lies 0.21 ± 0.05 V from that of the stack with no layer, for an unknown cause. So the zero of these shifts is unsure by about that much, and those from the blank were mostly more negative than the measured ones. This layer's mean shift is negative from the blank and positive from the stack with no layer, so the calculation doesn't show which way it moves a threshold.", "threshold_shift_of_all_cells_V": {"mean": -0.121, "standard_error": 0.069, "cells": 128, "mean_from_the_stack_with_no_layer": 0.092}, "r2SCAN": {"vacuum_step_hafnia_less_silica_eV": 0.356, "slab_gap_eV": 2.543, "highest_filled_state_shares": {"O": 0.95, "Si": 0.0, "Hf": 0.05, "Yb": 0.0, "Zr": 0.0}, "lowest_empty_state_shares": {"O": 0.61, "Si": 0.39, "Hf": 0.0, "Yb": 0.0, "Zr": 0.0}, "threshold_shift_V": -2.25, "largest_force_left_eV_per_angstrom": 0.23, "dopants": {"Yb": {"effective_coordination_number": 4.78, "oxygen_bond_angstrom": 2.161, "share_of_its_oxygens_on_Si": 0.6, "share_of_its_oxygens_on_Hf": 0.5}, "Zr": {"effective_coordination_number": 4.54, "oxygen_bond_angstrom": 2.043, "share_of_its_oxygens_on_Si": 0.3, "share_of_its_oxygens_on_Hf": 0.7}}, "Si_O_Si_bridges": 43, "oxygens_on_one_Si": 9, "O_O_bonds": 0}, "structure_from_the_learned_potentials": {"cell_angstrom": [10.5, 10.5, 28.0], "elements": "O O O Si O Si O Si O O O Si Si O Si O Si O O Si O O O Si Si O O O Si Si O Si O Si O Si O Si O Si O O Si O Si O O O O Si O O O O O O O O O O Si O Si O Si O O O O O Si O O O O O Hf O Hf Hf Hf Hf O O O O Hf O O Hf O O Hf O O Hf O O Hf O O O Hf O O O O Hf O Hf Hf O O O Hf O Hf O Hf O Hf O O Hf O O O O O O O O O O Hf Hf O Hf O Hf O O Hf O Yb O Zr O O O Zr Yb O O O", "tags": "00010110010111000001011011011100011010101001101101001010110000110101000111112111221121212222221222112111212122122211121211122221211211212212211211111111111", "positions_angstrom": [[5.747, 2.725, 7.681], [1.735, 3.892, 5.712], [0.318, 4.396, 7.859], [6.258, 3.051, 9.166], [6.294, 5.914, 7.541], [1.87, 4.946, 14.365], [1.204, 4.386, 12.952], [0.259, 4.372, 6.231], [9.318, 0.576, 5.451], [2.728, 3.665, 14.998], [5.131, 6.697, 5.445], [9.557, 8.621, 11.378], [1.0, 4.887, 9.177], [9.94, 10.054, 12.087], [8.843, 1.992, 6.111], [10.344, 5.91, 5.828], [7.461, 5.685, 8.643], [9.013, 8.357, 6.09], [1.593, 8.544, 7.815], [6.819, 7.934, 10.684], [6.5, 4.325, 5.49], [5.626, 8.735, 9.868], [8.291, 1.686, 12.158], [5.953, 2.95, 6.092], [1.547, 8.021, 9.355], [6.448, 7.537, 12.184], [3.918, 0.04, 8.677], [3.092, 2.878, 11.744], [1.52, 3.258, 11.87], [4.264, 8.937, 9.059], [9.634, 3.344, 5.621], [9.035, 6.769, 6.292], [1.346, 0.962, 8.483], [5.77, 9.848, 13.429], [5.724, 2.607, 12.18], [6.416, 5.857, 5.912], [0.297, 8.364, 10.281], [2.049, 9.017, 6.332], [6.785, 1.741, 9.959], [10.226, 0.905, 8.514], [7.121, 6.5, 9.95], [4.352, 7.884, 7.784], [3.193, 3.701, 6.44], [1.526, 6.34, 9.276], [4.591, 3.647, 11.56], [0.735, 9.336, 5.475], [2.982, 8.429, 9.972], [0.751, 5.11, 15.561], [9.304, 1.963, 7.68], [6.741, 1.474, 11.568], [8.743, 6.346, 7.865], [9.842, 10.011, 7.787], [5.679, 0.763, 14.3], [4.4, 3.028, 5.527], [8.191, 8.812, 10.5], [3.531, 5.275, 6.921], [4.981, 3.668, 9.954], [4.383, 9.079, 13.371], [7.236, 1.981, 5.776], [2.794, 10.474, 6.44], [9.833, 9.723, 6.187], [7.792, 6.409, 5.337], [9.743, 1.084, 11.63], [5.898, 3.215, 15.137], [3.943, 6.858, 6.548], [9.739, 1.094, 10.015], [7.516, 4.09, 8.96], [9.303, 7.468, 12.444], [2.828, 7.73, 5.734], [3.059, 2.506, 7.562], [2.815, 0.906, 7.792], [6.263, 10.492, 11.961], [2.289, 0.378, 18.813], [3.942, 2.778, 17.056], [4.294, 5.395, 17.014], [4.003, 8.252, 17.025], [0.552, 5.654, 22.232], [2.101, 5.685, 18.319], [9.49, 4.493, 16.466], [0.463, 1.57, 18.422], [2.303, 8.319, 21.128], [7.551, 5.655, 22.232], [0.699, 8.303, 17.011], [2.354, 8.146, 18.993], [7.552, 6.907, 20.649], [5.836, 2.694, 19.016], [9.301, 8.318, 21.131], [0.805, 0.294, 16.742], [7.549, 4.183, 20.845], [5.798, 3.068, 21.135], [0.55, 9.434, 20.845], [9.3, 4.507, 22.66], [7.552, 0.403, 22.238], [7.549, 1.657, 20.657], [8.156, 2.926, 16.662], [0.551, 0.402, 22.239], [5.806, 9.756, 22.66], [2.301, 4.505, 22.662], [2.393, 4.04, 17.158], [2.319, 2.913, 18.969], [7.554, 9.436, 20.841], [5.762, 7.8, 18.896], [7.698, 7.074, 18.495], [1.096, 3.878, 10.344], [5.796, 1.699, 22.611], [9.227, 8.086, 15.245], [2.299, 6.947, 22.6], [0.55, 7.025, 18.526], [5.801, 6.95, 22.602], [4.05, 5.655, 22.231], [6.102, 5.019, 15.972], [4.048, 4.182, 20.842], [9.299, 9.754, 22.663], [9.302, 1.697, 22.611], [2.322, 9.565, 17.344], [9.385, 8.104, 19.075], [5.689, 9.48, 17.32], [2.298, 1.695, 22.613], [9.509, 9.607, 16.508], [5.798, 4.509, 22.657], [4.096, 1.51, 18.59], [9.309, 2.84, 19.065], [6.961, 9.104, 14.238], [2.299, 3.065, 21.137], [0.551, 6.906, 20.647], [4.051, 6.908, 20.647], [2.303, 9.753, 22.658], [9.004, 0.492, 15.169], [9.303, 6.948, 22.604], [9.178, 0.428, 18.2], [6.977, 5.46, 17.674], [0.551, 1.655, 20.655], [9.545, 5.81, 17.929], [5.496, 0.019, 18.908], [9.299, 3.067, 21.136], [3.933, 6.801, 18.404], [4.048, 1.656, 20.655], [5.804, 8.319, 21.128], [5.955, 6.527, 14.727], [4.053, 0.402, 22.238], [4.056, 9.435, 20.844], [0.551, 3.1, 17.074], [7.645, 1.825, 18.483], [0.551, 4.182, 20.845], [4.493, 6.938, 13.264], [6.734, 0.771, 16.834], [7.954, 7.316, 14.043], [4.544, 5.081, 12.176], [8.212, 5.325, 15.153], [3.952, 0.26, 16.67], [7.414, 1.599, 15.202], [4.145, 2.002, 15.156], [7.562, 8.649, 17.218], [2.715, 6.258, 14.153], [0.509, 2.012, 12.08]]}, "structure_after_r2SCAN": {"cell_angstrom": [10.5, 10.5, 28.0], "elements": "O O O Si O Si O Si O O O Si Si O Si O Si O O Si O O O Si Si O O O Si Si O Si O Si O Si O Si O Si O O Si O Si O O O O Si O O O O O O O O O O Si O Si O Si O O O O O Si O O O O O Hf O Hf Hf Hf Hf O O O O Hf O O Hf O O Hf O O Hf O O Hf O O O Hf O O O O Hf O Hf Hf O O O Hf O Hf O Hf O Hf O O Hf O O O O O O O O O O Hf Hf O Hf O Hf O O Hf O Yb O Zr O O O Zr Yb O O O", "tags": "00010110010111000001011011011100011010101001101101001010110000110101000111112111221121212222221222112111212122122211121211122221211211212212211211111111111", "positions_angstrom": [[5.747, 2.725, 7.681], [1.735, 3.892, 5.712], [0.318, 4.396, 7.859], [6.254, 3.067, 9.174], [6.294, 5.914, 7.541], [2.156, 5.175, 14.283], [1.281, 4.468, 13.045], [0.259, 4.372, 6.231], [9.318, 0.576, 5.451], [3.198, 3.995, 14.849], [5.131, 6.697, 5.445], [9.63, 8.713, 11.323], [0.911, 4.953, 9.199], [9.91, 10.141, 12.076], [8.843, 1.992, 6.111], [10.344, 5.91, 5.828], [7.461, 5.685, 8.643], [9.013, 8.357, 6.09], [1.593, 8.544, 7.815], [6.89, 8.011, 10.613], [6.5, 4.325, 5.49], [5.718, 8.804, 9.761], [8.314, 1.818, 12.203], [5.953, 2.95, 6.092], [1.594, 8.059, 9.361], [6.512, 7.704, 12.112], [3.918, 0.04, 8.677], [3.074, 3.049, 11.666], [1.508, 3.381, 11.906], [4.305, 8.952, 9.044], [9.634, 3.344, 5.621], [9.035, 6.769, 6.292], [1.346, 0.962, 8.483], [6.142, 9.905, 13.481], [5.606, 2.564, 12.196], [6.416, 5.857, 5.912], [0.385, 8.529, 10.259], [2.049, 9.017, 6.332], [6.792, 1.795, 10.008], [10.226, 0.905, 8.514], [7.146, 6.533, 9.932], [4.352, 7.884, 7.784], [3.193, 3.701, 6.44], [1.465, 6.396, 9.243], [4.605, 3.734, 11.552], [0.735, 9.336, 5.475], [3.047, 8.416, 9.96], [1.196, 5.411, 15.59], [9.304, 1.963, 7.68], [6.753, 1.525, 11.622], [8.743, 6.346, 7.865], [9.842, 10.011, 7.787], [6.238, 0.901, 14.216], [4.4, 3.028, 5.527], [8.287, 8.837, 10.402], [3.531, 5.275, 6.921], [5.006, 3.735, 9.95], [4.733, 9.184, 13.601], [7.236, 1.981, 5.776], [2.794, 10.474, 6.44], [9.833, 9.723, 6.187], [7.792, 6.409, 5.337], [9.761, 1.18, 11.642], [6.509, 3.419, 14.857], [3.943, 6.858, 6.548], [9.76, 1.163, 10.018], [7.516, 4.09, 8.96], [9.475, 7.502, 12.344], [2.828, 7.73, 5.734], [3.059, 2.506, 7.562], [2.815, 0.906, 7.792], [6.433, 10.482, 11.923], [2.956, 0.723, 18.586], [4.597, 3.089, 16.787], [4.974, 5.636, 16.939], [4.663, 8.547, 16.819], [1.226, 6.012, 21.988], [2.759, 6.049, 18.099], [10.06, 4.677, 16.617], [1.117, 1.841, 18.218], [2.977, 8.676, 20.883], [8.225, 6.012, 21.988], [1.368, 8.639, 16.784], [3.018, 8.503, 18.768], [8.226, 7.265, 20.404], [6.491, 3.041, 18.755], [9.975, 8.676, 20.886], [1.458, 0.61, 16.543], [8.224, 4.541, 20.6], [6.472, 3.425, 20.89], [1.224, 9.791, 20.6], [9.974, 4.864, 22.415], [8.227, 0.76, 21.994], [8.223, 2.014, 20.412], [8.616, 3.206, 16.471], [1.225, 0.759, 21.994], [6.48, 10.113, 22.415], [2.975, 4.862, 22.417], [3.063, 4.371, 17.01], [3.039, 3.264, 18.754], [8.228, 9.793, 20.597], [6.43, 8.143, 18.673], [8.392, 7.388, 18.313], [0.976, 4.016, 10.422], [6.47, 2.057, 22.366], [9.846, 8.359, 15.09], [2.974, 7.305, 22.355], [1.221, 7.382, 18.307], [6.475, 7.307, 22.358], [4.724, 6.012, 21.986], [6.793, 5.092, 15.957], [4.722, 4.539, 20.598], [9.973, 10.111, 22.418], [9.977, 2.055, 22.366], [2.996, 9.896, 17.128], [10.064, 8.495, 18.832], [6.36, 9.759, 17.127], [2.973, 2.052, 22.368], [10.168, 9.901, 16.324], [6.473, 4.866, 22.412], [4.772, 1.837, 18.349], [9.908, 3.226, 18.758], [7.373, 9.175, 14.237], [2.973, 3.422, 20.893], [1.225, 7.264, 20.402], [4.726, 7.265, 20.402], [2.978, 10.11, 22.413], [9.629, 0.755, 14.956], [9.978, 7.305, 22.36], [9.849, 0.751, 18.001], [7.678, 5.722, 17.606], [1.225, 2.012, 20.411], [10.191, 6.148, 17.914], [6.208, 0.378, 18.689], [9.973, 3.424, 20.892], [4.598, 7.131, 18.211], [4.722, 2.013, 20.41], [6.478, 8.676, 20.884], [6.485, 6.563, 14.714], [4.727, 0.759, 21.993], [4.73, 9.792, 20.599], [1.211, 3.374, 16.938], [8.246, 2.07, 18.271], [1.225, 4.539, 20.6], [4.872, 7.021, 13.386], [7.419, 0.997, 16.63], [8.475, 7.434, 14.146], [4.731, 5.134, 12.227], [8.819, 5.564, 15.21], [4.62, 0.575, 16.495], [8.001, 1.831, 14.968], [4.718, 2.31, 14.887], [8.227, 8.937, 17.012], [2.896, 6.498, 13.855], [0.514, 2.114, 12.11]]}, "run_times": ["melt and quench of 2 cells with the learned potential PET-MAD, 64 runs (155 atoms): 2,494 to 3,785 s each on 4 vCPUs (AMD EPYC, Intel Xeon).", "r²SCAN relaxation in VASP, 128 runs (155 atoms): 905 to 5,719 s each on 16 vCPUs (AMD EPYC, Intel Xeon).", "HSE06 single point in VASP, 4 runs (155 atoms): 1,157 to 1,692 s each on 16 vCPUs (AMD EPYC, Intel Xeon)."]}